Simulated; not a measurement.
{"formula": "Ca2MgBiSb", "space_group": "Cmc2_1", "property": "electronic permittivity and Born charges", "method": {"name": "HSE06 perturbation theory, with the ions held, on the structure from r²SCAN+rVV10", "program": "dft", "known_error": "In our tests of HSE06 on 19 crystals without moments, the electronic permittivity was typically 2% from the measured one, and at worst 35% too low."}, "notes": ["The indices and the reflectance, at normal incidence, hold well below the gap and above the vibrations, and the polarisability is by Clausius and Mossotti's relation. A single permittivity is a mean over directions, and the single index and the reflectance follow from the mean electronic permittivity. The principal indices are listed lowest first, and the birefringence is their spread.", "Tensors have x along a and y in the plane of a and b, and a Born tensor is that of the atom at its site's listed position, with a row for each direction of the field. An element's sites are numbered in the structure's order.", "The structure's stability wasn't tested in HSE06.", "The remaining notes are on the crystal's structure and ground state.", "The ground state's two gaps alone don't show whether spin–orbit coupling has inverted the bands.", "Without spin–orbit coupling, the gap in r²SCAN+rVV10 of a compound of Pb, Bi or Po can be far wider than the real one, as it is in PbTe and Bi₂Te₃.", "With spin–orbit coupling a gap in r²SCAN+rVV10 is usually too narrow, unless the bands are inverted, so it needn't be nearer the real one than the gap without."], "caution": "Some of these results are doubtful; see the notes after them.", "structure": {"cell": {"a": 4.685, "b": 17.576, "c": 7.301}, "sites": [["Ca", "4a", 0, 0.0218, 0], ["Ca", "4a", 0, 0.1953, 0.3023], ["Mg", "4a", 0, 0.4012, 0.1681], ["Bi", "4a", 0, 0.1784, 0.777], ["Sb", "4a", 0, 0.4356, 0.7814]], "relaxed_in": "r²SCAN+rVV10", "starting_structure": "a calculated one from the Open Quantum Materials Database"}, "values": {"electronic_permittivity": 10.2, "refractive_index": 3.2, "principal_refractive_indices": [3.175, 3.193, 3.225], "birefringence": 0.051, "reflectance_below_the_gap": 0.274, "electronic_polarisability_Å3_per_formula_unit": 27.1, "electronic_permittivity_tensor": [[10.2, 0, 0], [0, 10.4, 0], [0, 0, 10.1]], "born_charges_e": [{"site": "Ca1", "mean": 2.03, "tensor": [[2.4, 0, 0], [0, 1.72, -0.25], [0, -0.17, 1.97]]}, {"site": "Ca2", "mean": 2.54, "tensor": [[2.46, 0, 0], [0, 2.92, -0.08], [0, -0.3, 2.23]]}, {"site": "Mg", "mean": 1.61, "tensor": [[1.81, 0, 0], [0, 1.49, -0.14], [0, 0.07, 1.53]]}, {"site": "Bi", "mean": -2.94, "tensor": [[-3.07, 0, 0], [0, -3.11, -0.1], [0, 0.01, -2.63]]}, {"site": "Sb", "mean": -3.24, "tensor": [[-3.61, 0, 0], [0, -3.01, 0.37], [0, 0.22, -3.11]]}]}, "ground_state": {"method": "r²SCAN+rVV10", "program": "dft", "energy_above_hull_meV_per_atom": 0, "magnetic_order": "none"}, "notes_on_the_results": {"notes": ["Where the gap without exact exchange is narrow or closed, as it is here, HSE06's electronic permittivity can be far off.", "Spin–orbit coupling more than halves the gap in r²SCAN+rVV10, so these values, which leave it out, may be far off."]}, "run_times": {"this_property": ["HSE06 single point (10 atoms, 36 k-points): 26 s on 16 vCPUs (AMD EPYC).", "HSE06 DFPT permittivity and Born charges with their ground state (10 atoms, 36 k-points, 240-point k-mesh for the field's response in a reduced basis, 672-point k-mesh for the sum of the electric susceptibility, 12-point k-mesh for the exact exchange in that response): 55 min on 32 vCPUs (Intel Xeon).", "Together these used 29 vCPU-hours."]}}